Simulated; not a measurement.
{"formula": "Ba2DyCu4O8", "space_group": "Cmmm", "property": "relaxed structure and formation energy", "method": {"name": "r²SCAN", "program": "our DFT code", "known_error": "On compounds of trivalent lanthanides with 4f in the core in our tests, it missed measured volumes by 1.5% and five formation enthalpies by 0.1 eV per atom on average. Its competing phases and elements may have used any of our builds. Put on one zero, their energies agreed within 0.13 meV per atom in nine of ten, but about one magnetic run in fifty ended in another state."}, "notes": ["A learned potential took the relaxation's first steps, and DFT finished it. No distortion of lower symmetry was looked for, except any that an order of spins or orbitals brings, so the crystal may be unstable against one.", "The hull is built from a list of measured and predicted phases of these elements, in the same method. Most of those were relaxed by a learned potential and then loosely by DFT, which in a few left the potential's cell as it was.", "The states at the Fermi level are averaged over about 0.1 eV.", "A label such as Cu1 counts that element's sites, in the structure's order.", "The formation energy is relative to bcc Ba, hcp Dy (taken without spin, though weak 5d moments would lower that metal by about 20 meV per atom in r²SCAN with 4f frozen), fcc Cu and O₂ molecules.", "Our list of phases has no other structure of this formula, so none was compared.", "Dy is calculated as trivalent, with its 4f electrons held in the core, so their moment and levels are left out. Its PAW file is pslibrary's, regenerated with an added f projector that was set by agreement with VASP.", "Without a U, r²SCAN can turn an insulating oxide or halide with moments into a metal.", "r²SCAN can give a metal moments that are too large, or that the real one lacks, and can choose the wrong order."], "values": {"formation_energy_eV_per_atom": -1.908, "energy_above_hull_meV_per_atom": 0, "band_gap_eV": 0.0, "states_at_fermi_level_per_eV_per_atom": 0.15, "unenhanced_sommerfeld_coefficient_mJ_per_K2_per_mol_of_atoms": 0.35, "density_g_per_cm3": 6.76, "volume_Å3_per_atom": 13.41, "magnetic_order_without_4f_moments": "antiferromagnetic", "kind_of_order_is_decided_in_this_method": true, "net_moment_without_4f_moments_μB_per_formula_unit": 0.0, "dimensions_of_bonding": 3, "is_polar": false, "nearest_neighbours_Å": {"Cu–O": 1.82, "Dy–O": 2.39, "Ba–O": 2.74}, "neighbours": {"Ba": "10 O (4 at 2.74, 2 at 2.95 and 4 at 2.96 Å)", "Dy": "8 O (4 at 2.39 and 4 at 2.40 Å) [DyO₈ cube]", "Cu1": "4 O (1 at 1.82, 1 at 1.87 and 2 at 1.93 Å) [CuO₄ square, angles 86 to 94°]", "Cu2": "5 O (4 at 1.94 and 1 at 2.30 Å) [CuO₅ square pyramid]", "O1 and O2": "2 Cu at 1.94 Å (166 to 167° apart), 2 Dy at 2.39 to 2.40 Å and 2 Ba at 2.95 to 2.96 Å", "O3": "3 Cu (1 at 1.87 and 2 at 1.93 Å) and 2 Ba at 2.96 Å", "O4": "2 Cu at 1.82 and 2.30 Å (180° apart) and 4 Ba at 2.74 Å"}, "shortest_distances_of_other_pairs_Å": {"Cu–Cu": 2.79, "Dy–Cu": 3.18, "Ba–Cu": 3.39, "Ba–Dy": 3.66, "Ba–Ba": 3.85, "Dy–Dy": 3.85}, "lowest_mixture_of_other_formulas": [{"formula": "Ba2Cu3O6", "space_group": "P2/m", "share_of_atoms": 0.44, "formation_energy_eV_per_atom": -1.609, "structure_is_from": "Alexandria"}, {"formula": "BaDy2CuO5", "space_group": "Pnma", "share_of_atoms": 0.24, "formation_energy_eV_per_atom": -3.02, "structure_is_from": "the Materials Project"}, {"formula": "CuO", "space_group": "C2/c", "share_of_atoms": 0.16, "formation_energy_eV_per_atom": -0.771, "structure_is_from": "the Materials Project"}, {"formula": "Ba2DyCu3O6", "space_group": "P4/mmm", "share_of_atoms": 0.16, "formation_energy_eV_per_atom": -2.143, "structure_is_by_analogy": true}], "energy_above_that_mixture_meV_per_atom": -9}, "structure": {"cell": {"a": 3.852, "b": 27.091, "c": 3.855}, "sites": [["Ba", "4i", 0, 0.1351, 0], ["Dy", "2a", 0, 0, 0], ["Cu", "4j", 0, 0.2872, 0.5], ["Cu", "4j", 0, 0.4392, 0.5], ["O", "4i", 0, 0.4474, 0], ["O", "4j", 0, 0.0523, 0.5], ["O", "4j", 0, 0.2182, 0.5], ["O", "4j", 0, 0.3544, 0.5]], "relaxed_in": "r²SCAN", "before_relaxation": {"source": "a calculated one from the Materials Project", "space_group": "Cmmm", "cell": {"a": 3.898, "b": 27.483, "c": 3.886}, "sites": [["Ba", "4i", 0, 0.1356, 0], ["Dy", "2a", 0, 0, 0], ["Cu", "4j", 0, 0.2874, 0.5], ["Cu", "4j", 0, 0.4388, 0.5], ["O", "4i", 0, 0.448, 0], ["O", "4j", 0, 0.0519, 0.5], ["O", "4j", 0, 0.2185, 0.5], ["O", "4j", 0, 0.3547, 0.5]]}}, "notes_on_the_results": {"notes": ["Through its 10 O, Ba shares faces with 4 Ba, 1 Dy and 4 Cu, edges with 4 Cu, and corners with 4 Ba, 4 Dy and 2 Cu. Through its 8 O, Dy shares faces with 2 Ba, edges with 4 Dy and 8 Cu, and corners with 8 Ba. Through its 4 O, Cu1 shares edges with 4 Ba and 2 Cu, and corners with 2 Ba and 3 Cu (Cu–O–Cu 171 to 180°). Through its 5 O, Cu2 shares faces with 4 Ba, edges with 4 Dy, and corners with 5 Cu (Cu–O–Cu 166 to 180°).", "The relaxed crystal is itself among the listed phases, one from the Materials Project, and the Materials Project or the COD lists a sample in its space group.", "Holding 4f in the core leaves false steps in formation energy from one lanthanide to the next. In our tests against measurement, and relative to La₂O₃, the sesquioxides in plain r²SCAN are bound too weakly by 0.4 eV for each Pr, 0.25 for Nd and 0.1 for Sm, and too strongly by up to 0.1 for Tb to Er and 0.2 for Tm. Gd's and Lu's, with 4f in the valence, are 0.15 and 0.2 too weak on that scale. The steps are smaller in alloys. The energy above the hull mostly cancels these steps. r²SCAN binds monovalent Cu in oxides too weakly against divalent Cu and the metal, by about 0.1 eV for each Cu atom in our test against measurement. So it makes Cu₂O unstable against CuO and Cu, though the real one is stable. A frozen 4f shell overstates the lanthanides' contraction."]}, "run_times": {"relaxation_and_ground_state": ["Our DFT code, r²SCAN single point, 8 runs (15 atoms): from 17 s (140 k-points, light settings) to 55 s (140 k-points, spin-polarised, light settings) on 4 vCPUs (AMD EPYC), summing to 5.0 min.", "Our DFT code, r²SCAN single point, 14 runs (spin-polarised): from 12 s (15 atoms, 196 k-points, light settings) to 62 s (30 atoms, 242 k-points) on 16 vCPUs (AMD EPYC), summing to 6.6 min.", "Our DFT code, r²SCAN relaxation, 3 runs (spin-polarised): from 17 s (15 atoms, 196 k-points, 5 steps) to 99 s (30 atoms, 242 k-points, 4 steps) on 16 vCPUs (AMD EPYC), summing to 2.5 min.", "Our DFT code, r²SCAN single point with band energies (30 atoms, 242 k-points, bands at 164 k-points, spin-polarised): 2.4 min on 16 vCPUs (AMD EPYC).", "Together these used 3.4 vCPU-hours."]}}